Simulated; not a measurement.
{"formula": "Pd5B2", "space_group": "C2/c", "property": "lattice thermal conductivity", "of": {"temperature_K": 600}, "method": {"name": "the phonons' Boltzmann equation with three-phonon, four-phonon and isotope scattering but none by electrons, and wave-like tunnelling between branches, on forces from r²SCAN", "program": "The DFT code, phono3py 4.13 and FourPhonon 1.3, with our own scripts for the force constants", "known_error": "In our tests near 300 K, some in PBEsol, crystals that were too anharmonic for this method or had imaginary modes came out at 0.3 to 4 times the measured value."}, "notes": ["In r²SCAN the crystal has no gap, or one of under 0.1 eV. Heat that electrons carry, which is most of a good metal's, is left out, and so is their scattering of phonons. In our test, InAs, InSb and black phosphorus, whose calculated gaps are under 0.1 eV, came within 13% of their measured conductivities. Cu, TiC and θ-TaN came within 15% of the lattice's part in published calculations that have that scattering, but W was 4 times as high. Al was about 2 to 3.5 times as high as published even without it. TiN, HfN, TaC and NbC, which were checked for their high values, were 4 to 9 times as high as published lattice parts.", "An element's sites are numbered in the order in which the structure lists them.", "The supercells' electrons are smeared by 0.2 eV, which weakens any anomaly that comes from the Fermi surface.", "Wavevectors q are in the reciprocal axes of the conventional cell."], "caution": "Some of these results are doubtful; see the notes after them.", "structure": {"cell": {"a": 12.866, "b": 4.96, "c": 5.492, "beta": 97.11}, "sites": [["Pd", "4e", 0, 0.0689, 0.25], ["Pd", "8f", 0.0962, 0.4089, 0.9193], ["Pd", "8f", 0.2121, 0.0708, 0.3149], ["B", "8f", 0.1144, 0.2014, 0.5782]], "relaxed_in": "r²SCAN", "starting_structure": "a measured one from the Crystallography Open Database"}, "values": {"conductivity_W_per_m_K": null}, "ground_state": {"method": "r²SCAN", "program": "dft", "energy_above_hull_meV_per_atom": 8, "magnetic_order": "none"}, "notes_on_the_results": {"notes": ["The conductivity isn't settled, since at 600 K the calculated widths of its phonons are on average 8.4% of their frequencies, and we trust this perturbation theory only up to 8%. The fitted force constants give no imaginary phonon.", "The solution itself came to 1.52 W/(m K), as a mean over directions. That and the figures below may be far off, and count as no values. In our tests, crystals that were too anharmonic mostly came out at 0.4 to 0.9 times their measured conductivities, but CuI at 4 times. The force constants were fitted to the forces in 100 randomly displaced supercells, without the long-range forces of Born charges, which need a gap.", "By direction, the solution came to 1.38 W/(m K) along a, 1.33 along b and 1.85 along c.", "The heat capacity is 3.23 MJ/(m³ K). In displacements as large as classical thermal motion's, the cubic forces are 27% of the harmonic ones. The strongest bonds set that figure, which says little of a loosely held atom. Over all the modes, most of which carry little heat, the phonons' widths are on average 8.4% of their frequencies. Four-phonon collisions make 20% of the scattering of those that carry the heat.", "Half of the heat is carried by phonons below 60 cm⁻¹, and nine tenths below 163, in a spectrum that reaches 546. Half is carried by free paths of over 3.9 nm, in modes that hold 1.4% of the heat capacity. Half is carried by phonons that are faster than 2.1 km/s, and half by those that live longer than 1.6 ps. These medians follow whichever modes still carry the heat, so more scattering can raise them.", "By frequency, in steps of 50 cm⁻¹ from zero, the shares of the heat are 38, 34, 15, 6, 1, 0 and 1%, with 5% above 350. By branch, counted from the lowest at each wavevector, the first 6 carry 16, 21, 23, 3, 3 and 4%, and the other 36 together 30%.", "These are the 8 modes with the largest shares of the heat on this mesh of 594 wavevectors, each with its number of equivalent wavevectors, its frequency, speed and lifetime, and their joint share: branch 3 at q = (0, 1/11, 0), ×2, 31 cm⁻¹, 5.0 km/s, 12 ps, 3.5%; branch 3 at q = (0, 0, 1/9), ×2, 36 cm⁻¹, 5.2 km/s, 9.6 ps, 3.4%; branch 3 at q = (0, 1/11, 1/9), ×4, 48 cm⁻¹, 4.9 km/s, 5.3 ps, 2.9%; branch 3 at q = (1/3, 0, 0), ×2, 43 cm⁻¹, 4.8 km/s, 5.5 ps, 2.3%; branch 3 at q = (1/3, 1/11, 0), ×4, 50 cm⁻¹, 4.5 km/s, 3.7 ps, 2.0%; branch 3 at q = (1/3, 0, −1/9), ×2, 51 cm⁻¹, 4.8 km/s, 5.4 ps, 1.8%; branch 3 at q = (1/3, 1/11, −1/9), ×4, 58 cm⁻¹, 4.6 km/s, 3.3 ps, 1.7%; branch 1 at q = (0, 0, 1/9), ×2, 16 cm⁻¹, 2.5 km/s, 16 ps, 1.3%. The modes nearest Γ also stand for the longer waves that the mesh misses, so their shares, and those of the lowest frequencies, depend on the mesh. The four-phonon rates are sampled at random, so the lifetime and share of a mode that is scattered mostly that way can be far off.", "It would be 18% higher without four-phonon scattering, the same with one isotope of each element, and the same by relaxation times, which treat every collision as resisting the flow. Tunnelling between modes gives 31% of it, or 0.47 W/(m K), which is left out of the shares of the heat above. Our own correction for the longest sound waves, which phono3py's mesh samples poorly, gives 8% of the conductivity. In grains of 100 nm, whose walls scatter every phonon, it is 1.40 W/(m K), or 92% as much. Of the heat in those grains, tunnelling aside, half is carried below 66 cm⁻¹ and nine tenths below 168, and the lowest three branches carry 56%. With the bulk crystal's tunnelling, the conductivity within such a grain is 1.29 W/(m K) along a, 1.22 along b and 1.71 along c. Tunnelling isn't calculated again for the mean values without four-phonon scattering, with one isotope of each element and in grains, but is held at 0.47 W/(m K).", "By the fitted force constants, the lowest optical mode at Γ is 73 cm⁻¹, with 100% of its kinetic energy on Pd (97% on Pd3); and the lowest mode of the waves that double the cell, at the zone-boundary point q = (1, 0, 0), is 42 cm⁻¹, moving the atoms mostly along b, with 96% of its kinetic energy on Pd (82% on Pd3 and 14% on Pd2).", "At 600 K its phonons are strongly damped. Heat then also shifts their frequencies, which is left out, and can change the value by a third or more.", "A separate calculation of its harmonic spectrum, by frozen waves, found no imaginary mode at its own wavevectors."]}, "run_times": {"this_property": ["Drawing of randomly displaced supercells: 2 s on 4 vCPUs (AMD EPYC).", "r²SCAN single point, 104 runs: from 19 s (42 atoms, 30 k-points) to 1.9 min (70 atoms, 60 k-points) on 16 vCPUs (AMD EPYC), summing to 85 min.", "phono3py and FourPhonon, phonon Boltzmann transport with three-phonon scattering and randomly sampled four-phonon processes, after a fit of force constants to given forces (14 atoms, 594 three-phonon q-points): 5.5 min on 16 vCPUs (Intel Xeon).", "Together these used 24 vCPU-hours."]}}